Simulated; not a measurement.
{"fragment": "Ru(CO)", "formula": "RuCO", "covered_by": "O*, 16 in the cell, or 11.8 a nm²", "face": "Ru(10-15)", "about": "Part of a network of reactions for the thermal atomic layer deposition of Ru on itself. The slab was cut from the crystal at rev-vdW-DF2's lattice (a = 2.711, c = 4.276 Å), and is 7.2 Å thick, with its lowest 50% of atoms held. It has narrow (0001) terraces, between steps of both close-packed sorts. In rev-vdW-DF2's tests of this slab with Cl, CO and an adatom, a finer k-mesh than the energies' moved an energy of adsorption by up to 0.01 eV (0.6%), a wider cell (where the site was the same) by 0.01 eV (0.6%), and more held layers by 0.13 eV (7.0%), where the percentages are of those energies' mean size.", "method": "Plane-wave PAW DFT in our DFT code. rev-vdW-DF2 made the structures and vibrations, from starts that learned potentials proposed, and r²SCAN+rVV10, optB88-vdW and RPBE are single points on those structures. optB88-vdW is close kin to rev-vdW-DF2, so their agreement shows little. RPBE has no dispersion, so it binds large fragments too weakly, to the slab and to each other. A star marks what is adsorbed. Energies are electronic, with no zero-point energy unless they say so. PET-MAD ran with D3 dispersion. The slab is Ru80, with its lowest 40 atoms held, in a cell of 1.35 nm² by 25 Å, with a dipole correction. Its k-mesh is 2×2 shifted for structures and 3×3 for energies, which are extrapolated from a Gaussian smearing of 0.2 eV. Each energy had a search for lower electronic states. rev-vdW-DF2's also tested for a magnet, and the other methods have spin only where it found one. In a bond or a structure the slab's atoms are marked (s) and the layer's (l), and z is from the slab's highest atom under the layer alone. Atoms count as bonded within 1.22 times the sum of their covalent radii plus 0.1 Å, and hollows of different stacking aren't told apart. Wavenumbers are with the slab held still, so by the reduced mass the stretch of a bond to one of its atoms is too low, by up to about half where that atom is much the lighter. The layer is held still too, so the stretch of a heavy atom's bond to one of its light atoms can be several times too low. The layer's copies are spectators, and whatever the equation names is added to them. Every structure has that same count, which stay whole on the slab but are arranged anew, and its energy is taken against the layer alone, as its own search arranged it, which needn't be the lowest way. What is added can squeeze the spectators into the rest of a small cell, which can cost more than on a wide face at this coverage. Only a metal atom that is added, bare or in a complex, may bond to spectators, and not if one of its ligands is their like. Any other bond to one counts as another species, and so as another step. Whether such a layer would form, or last at a process's temperature, isn't tested here.", "the_layer_alone_in_rev-vdW-DF2": {"copies_by_their_bonds": {"O to 3 Ru": 12, "O to 2 Ru": 4}}, "known_errors": ["Against 9 binding energies of H, O and small molecules on Ru, Rh and Ir, derived from measurements, the mean absolute error was 0.33 eV (29% of the mean size) in rev-vdW-DF2, 0.49 (43%) in r²SCAN+rVV10, 0.33 (29%) in optB88-vdW and 0.29 (25%) in RPBE. In rev-vdW-DF2, all of them were too strong. RPBE's error is mostly that of NH₃ and two alkanes, which it binds too weakly or not at all. In rev-vdW-DF2, 7 differences between them of over 0.2 eV (0.61 on average) were 25% off, and 100% had the right sign. So rev-vdW-DF2 missed our pass mark (0.2 eV and 25%, with differences under 50% off and 85% right in sign). Trends between faces are barely tested. No measured case had a halogen, a precursor or a large ligand, or was on Mo or a compound.", "In all 26 whole reactions that were checked against tabulated enthalpies (of metal halides, carbonyls and RuO₄), all four methods put the way from the gaseous precursor to the film too far uphill, by a mean 1.6 to 1.9 eV a molecule (47% to 57% of the mean size). Their spread doesn't show this error, and how it's shared among the steps is unknown.", "That check is of clean faces. Among spectators only two values were checked, water's binding among O on Ru and CO's barrier to burning among O on Rh (with 0.44 of a layer, against the measured 0.5), and the mean absolute error was 0.18 eV (20% of the mean size) in rev-vdW-DF2, 0.33 (37%) in r²SCAN+rVV10, 0.18 (21%) in optB88-vdW and 0.27 (30%) in RPBE. These are too few for a pass.", "A lower arrangement may exist. A fragment that is no step's reactant has seldom had such a start.", "Of 161 random states and tops on covered faces, a search twice as long from another seed found one lower by over 0.1 eV for 29 (18%), by 1.12 eV at most, and only a higher one for 25. It found one for 1 of the 2 that had none.", "In 14 random cases with no spin in the narrower cells, VASP's r²SCAN+rVV10 gave the saddles' heights over their two ends within 0.008 eV of this program's on average (1.0% of their mean size), and 0.04 eV at worst."], "search": "The learned potential PET-MAD relaxed 64 starts, and then 48 changes to the lowest. Another learned potential relaxed the lowest again. DFT relaxed 3 of the proposed structures.", "reaction": "Ru(solid) + CH4(g) + H2O(g) → Ru(CO)* + 3 H2(g)", "its_energy_eV": {"covered": {"rev-vdW-DF2": 1.51, "r²SCAN+rVV10": 1.65, "optB88-vdW": 1.36, "RPBE": 1.93, "range": "0.57 eV, 35% of their mean size (0.29 eV without RPBE)", "signs": "agree"}, "clean": {"rev-vdW-DF2": 1.06, "r²SCAN+rVV10": 1.19, "optB88-vdW": 1.0, "RPBE": 1.39}}, "rise_from_the_clean_face_eV": {"rev-vdW-DF2": 0.44, "r²SCAN+rVV10": 0.46, "optB88-vdW": 0.36, "RPBE": 0.53, "range": "0.17 eV, 38% of their mean size (0.10 eV without RPBE)", "signs": "agree"}, "in_rev-vdW-DF2": {"bonded": "Ru to 5 Ru; Ru to a spectator's O (×2)", "bonded_on_the_clean_face": "Ru to 5 Ru; C to 2 Ru", "bonds_to_the_slab_Å": {"Ru1–Ru(s)": [2.56, 2.68, 2.84, 2.94, 3.06]}, "own_bonds_Å": {"Ru1–C2": 1.9, "C2–O3": 1.15}, "bader_charge_e": 0.94, "bader_charges_e": {"Ru1": 1.0, "C2": 1.0, "O3": -1.06}, "work_function_eV": {"the_layer_alone": 6.55, "with_it": 6.33}, "wavenumbers_cm-1": "57 67 117 196 300 408 433 439 2011", "to_the_nearest_spectators_Å": ["Ru1–O(l) 1.86", "Ru1–O(l) 1.87", "Ru1–O(l) 2.92"], "structure_Å": "Ru1 0.00 0.00 0.83; C2 0.25 -1.19 2.29; O3 0.46 -1.94 3.12; Ru(s) -0.38 1.38 -1.74; Ru(s) -0.10 -1.25 -1.72; Ru(s) -2.45 -0.19 -1.00; Ru(s) 1.85 1.65 -0.20; Ru(s) 2.06 -1.02 -0.29; O(l) 1.06 1.37 1.50; O(l) -1.85 -0.21 0.83; O(l) -0.39 -2.65 -0.32"}, "run_times": ["a search for a fragment's layers with the learned potential PET-MAD (112 atoms): 3,385 s on 16 vCPUs (AMD EPYC).", "anneals by molecular dynamics, and relaxations with a learned potential, and not DFT (96 atoms): 122 s on one shared H100.", "relaxations with a learned potential, and not DFT, 2 runs (96 to 99 atoms): 2 s each on one shared H100.", "rev-vdW-DF2 relaxation of a slab in our DFT code, 8 runs (96 to 99 atoms): 98 to 527 s each on 16 vCPUs (AMD EPYC, Intel Xeon).", "rev-vdW-DF2 single point on a slab in our DFT code, with a search for lower electronic states, 4 runs (96 to 99 atoms): 48 to 891 s each on 16 vCPUs (AMD EPYC, Intel Xeon).", "a search for a fragment's poses with the learned potential PET-MAD (83 atoms): 444 s on 16 vCPUs (Intel Xeon).", "a search for a fragment's poses among spectators with the learned potential PET-MAD (99 atoms): 443 s on 16 vCPUs (AMD EPYC).", "r²SCAN+rVV10 single point on a slab in our DFT code, with a search for lower electronic states, 2 runs (96 to 99 atoms): 405 to 745 s each on 16 vCPUs (Intel Xeon).", "optB88-vdW single point on a slab in our DFT code, with a search for lower electronic states, 2 runs (96 to 99 atoms): 70 to 141 s each on 16 vCPUs (AMD EPYC).", "RPBE single point on a slab in our DFT code, with a search for lower electronic states, 2 runs (96 to 99 atoms): 100 to 193 s each on 16 vCPUs (AMD EPYC, Intel Xeon).", "rev-vdW-DF2 force constants of an adsorbate by finite differences in our DFT code (99 atoms): 494 s on 16 vCPUs (AMD EPYC)."]}